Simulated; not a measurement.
{"formula": "ZnMoO4", "space_group": "P-1", "property": "the electronic and static permittivities, Born charges and optical vibrations at Γ", "method": {"name": "the dielectric response, starting from the crystal as relaxed in r²SCAN+D4", "program": "our DFT code", "run_in": "r²SCAN+D4", "as_run": ["Our DFT code calculated the response to a field by perturbation theory in r²SCAN, and the vibrations at Γ from displacements in r²SCAN+D4, for the relaxed crystal."], "by_quantity": ["birefringence: r²SCAN, of the electrons alone, at long wavelengths; in size", "electronic permittivity: r²SCAN", "refractive index: r²SCAN, of the electrons alone, at long wavelengths"], "in_general": "Perturbation theory gives the electronic permittivity and, except in most magnets, the Born charges. Where it can't take the ground state's functional, another stands in. Harmonic vibrations give the ions' part. Against measurements, r²SCAN's electronic permittivity was typically 5% off (HSE06's 2%), at worst 31% high or 66% low, and the top frequency 3%. Across 120 crystals, r²SCAN's static permittivity was typically 4% off below 20, and 21% above. Our DFT code gives the electrons' response and force constants. A repeat uses VASP. Our own scripts take slopes where runs give only forces or Berry phases, impose symmetry and sum rules, find the modes, and apply Gonze and Lee's formulas."}, "notes": ["Our DFT code calculated the response to a field by perturbation theory in r²SCAN, and the vibrations at Γ from displacements in r²SCAN+D4, for the relaxed crystal."], "structure": {"cell": {"a": 6.929, "b": 8.322, "c": 9.635, "alpha": 96.57, "beta": 107.04, "gamma": 101.57}, "sites": [["Zn", "2i", 0.0318, 0.1131, 0.287], ["Zn", "2i", 0.2539, 0.6956, 0.9101], ["Zn", "2i", 0.4654, 0.307, 0.5118], ["Mo", "2i", 0.0231, 0.2974, 0.6258], ["Mo", "2i", 0.2991, 0.3972, 0.1589], ["Mo", "2i", 0.4942, 0.0094, 0.2432], ["O", "2i", 0.0234, 0.1243, 0.7163], ["O", "2i", 0.0483, 0.2667, 0.1419], ["O", "2i", 0.1415, 0.273, 0.4828], ["O", "2i", 0.1538, 0.482, 0.7538], ["O", "2i", 0.235, 0.6992, 0.4602], ["O", "2i", 0.2509, 0.5642, 0.0739], ["O", "2i", 0.2645, 0.8663, 0.7614], ["O", "2i", 0.3388, 0.9066, 0.068], ["O", "2i", 0.3503, 0.1352, 0.3188], ["O", "2i", 0.4392, 0.2907, 0.0726], ["O", "2i", 0.4476, 0.4754, 0.3499], ["O", "2i", 0.4494, 0.1386, 0.6481]], "relaxed_in": "r²SCAN+D4", "starting_structure": "a measured one from the Crystallography Open Database"}, "values": {"electronic_permittivity": "3.57 (in r²SCAN)", "static_permittivity": 8.4, "refractive_index": "1.889 (in r²SCAN)", "birefringence": "0.062 (in r²SCAN)", "lowest_optical_vibration_at_Γ_in_cm⁻¹": 52, "highest_vibration_at_Γ_without_the_longitudinal_shift_in_cm⁻¹": 1000, "highest_vibration_at_Γ_with_the_longitudinal_shift_in_cm⁻¹": 1008}, "notes_on_the_results": {"notes": ["Electronic permittivity ε∞, with the ions held: principal values of 3.44, 3.59 and 3.68, with a mean of 3.57. Well below the gap and above the vibrations, the mean gives a refractive index of 1.889, and the birefringence is 0.062.", "Born charges in e, as means over directions, with their range over an element's sites: Zn +2.60 to +3.07, Mo +3.80 to +4.17, O −2.01 to −1.47.", "Static permittivity, with the ions free and the cell held: principal values of 7.42, 8.52 and 9.18, with a mean of 8.37. Of the 4.80 that the ions add to the mean, 0.67 comes from the vibration at 159 cm⁻¹ (kinetic energy 47% Zn and 46% O) and 0.51 from that at 163 cm⁻¹ (57% Zn and 33% O). The lowest vibration that adds 0.1 or more is at 130 cm⁻¹ (43% Zn, 40% O and 18% Mo), and adds 0.20. The polar vibrations' mean frequency, weighted by what each adds and taken over inverse squares, is 195 cm⁻¹. That leaves out those under 100 cm⁻¹, which together add only 0.09.", "Optical vibrations at Γ, without the longitudinal shift, run from 52 to 1000 cm⁻¹, and number 105. The lowest one's kinetic energy is 39% O, 37% Mo and 24% Zn, and the highest one's 89% O and 11% Mo. With the field that a long polar wave brings, the highest frequency in any direction is 1008 cm⁻¹."]}, "run_times": {"this_calculation": ["Our DFT code, r²SCAN+D4 finite-difference Γ-point phonons with their ground state (36 atoms, 24 k-points): 26 min on 16 vCPUs (Intel Xeon).", "Our DFT code, r²SCAN DFPT permittivity and Born charges with their ground state (36 atoms, 24 k-points, further k-points of its own for the field's response): 22 s on 16 vCPUs (AMD EPYC).", "Together these used 7.0 vCPU-hours."]}}